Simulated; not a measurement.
{"formula": "La2O2(O2)", "space_group": "C2/m", "property": "point defect", "of": {"defect": "O vacancy", "site_is_one_of": [["O", "4g", 0, 0.3312, 0], ["O", "4i", 0.1787, 0, 0.3673]]}, "method": {"name": "r²SCAN supercell at one k-point, searched from several starting structures in PBEsol, corrected for its size, and set against HSE06's band edges", "program": "VASP 6.6.1, with our DFT code for the band edges and the permittivity, and pydefect 0.10.1 for the correction", "known_error": "Seven anion vacancies' levels were 0.6 eV from measured ones on average; formation energies were 0.5 eV off for Schottky and Frenkel pairs, nearly all in halides, and a like calculation of neutral oxygen vacancies was 0.8 eV off."}, "notes": ["Charges from +2 to −4 were calculated, in a supercell of 54 atoms whose images lie 9.5 Å apart. There, at one mean-value k-point, away from Γ, VASP relaxed twelve defect structures with PBEsol, and then, with r²SCAN, the best at each charge that the defect held. A relaxation stops, often at its first step in the second functional, once it is predicted to gain under 4 meV more in the first or 8 meV in the second, and that gain is counted. One that runs out of steps may have up to 50 meV left. The size correction (after Kumagai and Oba) uses a static permittivity of 13.4 to 18.4 by axis.", "The remaining notes are on the crystal's structure and ground state.", "The gap in r²SCAN is typically 20 to 30% too narrow, by our tests."], "caution": "Some of these results are doubtful; see the notes after them.", "values": {"stable_charges": null, "transition_levels": null, "formation_energy_with_fermi_level_at_valence_band_top_eV": null, "formation_energy_with_fermi_level_in_mid_gap_eV": null}, "structure": {"cell": {"a": 6.339, "b": 4.373, "c": 6.587, "beta": 93.94}, "sites": [["La", "4i", 0.1978, 0, 0.7335], ["O", "4g", 0, 0.3312, 0], ["O", "4i", 0.1787, 0, 0.3673]], "relaxed_in": "r²SCAN", "starting_structure": "a calculated one from the Alexandria database"}, "ground_state": {"method": "r²SCAN", "program": "our DFT code", "energy_above_hull_meV_per_atom": 37, "magnetic_order": "none"}, "notes_on_the_results": {"notes": ["The band edges are HSE06's, by our DFT code, 4.5 eV apart. Aligned by the mean electrostatic potential, HSE06's valence-band top lies 0.77 eV below r²SCAN's, and its conduction-band bottom 0.54 eV above r²SCAN's, whose gap is 3.21 eV with the supercell's settings. Unless it is said below, a deep level stays put while those edges move, so its depth changes by that edge's shift.", "The defect's levels aren't settled, since at a charge of −4 the whole cell rearranged. Started from the same rearrangement, the perfect supercell gains nothing that matters in PBEsol, so the rearrangement is the defect's own, and reaches too far for this cell.", "The study goes on without counting those runs of the defect, so none of the numbers below is settled. That leaves no calculated state at a charge of −4, though one there may be stable. It may lie far lower, so any formation energy below may be far too high, and any charge beyond those that were calculated is a guess. As the Fermi level rises through the gap, the defect's charge goes from 0 to −2, then −3. (0/−2) lies 2.00 eV above the valence-band top and 2.51 eV below the conduction-band bottom. It takes more than one electron at once (negative U), and there the charge −1 lies 0.20 eV higher. (−2/−3) lies 2.95 eV above the valence-band top and 1.57 eV below the conduction-band bottom.", "At a charge of 0, its nearest O (at first 1.48 Å away) moves about 0.3 Å inwards. At a charge of −2, its nearest O (at first 1.48 Å away) moves about 0.4 Å inwards. At a charge of −3, with one unpaired electron and 69% of the atoms' spin on two O, its nearest O (at first 1.48 Å away) moves about 0.25 Å inwards.", "Formation energy, not settled: −0.17 eV with the Fermi level in mid-gap (0.34 eV at the valence-band top and −6.25 eV at the conduction-band bottom), with a chemical potential, counted from the element at 0 K, of −0.21 eV for O, in equilibrium with solid La₂O₃ from the Materials Project. By these energies the crystal can't form from O₂ at 1000 K and 1 bar (−1.10 eV for O), so the growth that needs the least of that gas is taken, whether or not it is the best. Where the energy is below zero, the defect would form until it had moved the Fermi level.", "At a charge of 0 the defect can capture an electron from the conduction-band bottom, which frees 2.31 eV. Its luminescence isn't settled, since with the atoms held the charge of −1 didn't stay on the defect, so these numbers are only for information. The atoms then move, by 3.1 amu^½ Å in mass-weighted distance, and give 2.08 eV to phonons, so the emission peaks at 0.23 eV. Of that relaxation, 0.26 eV is the correction for the cell's size, mostly for the ions' polarisation beyond it. The motion and its forces are only those within the cell. By the forces that set off that motion, the phonons' mean energy is 45 meV, and so the Huang–Rhys factor is 46. That makes the band 0.72 eV wide at half its height in the cold, and 0.86 eV at 300 K. The two states' parabolas cross 0.01 eV up, which is the classical barrier to capture without light. Any error in HSE06's gap passes into these energies. This capture is at the level (0/−1), 2.20 eV above the valence-band top and 2.31 eV below the conduction-band bottom. That isn't among the levels above, since the state at a charge of −1 misses being stable by 0.20 eV where it comes nearest. In that state, with one unpaired electron and 91% of the atoms' spin on two O, its nearest O (at first 1.48 Å away) moves about 0.3 Å inwards.", "At a charge of −4 at least one starting structure didn't settle, or rearranged the whole cell, and is left out. It didn't settle on every site, so a lower one may have been missed. Much of the conduction-band bottom lies on La, whose 4f levels r²SCAN misplaces, so the defect's levels are less sure than usual.", "These further numbers aren't settled. A state at a charge of −4 isn't counted, since the whole cell rearranged. If it is counted, then by r²SCAN's own states, at 0, −1, −2, −3 and −4, (0/−4) lies 1.92 eV above the valence-band top. The formation energy in mid-gap is then −1.02 eV, under the conditions of growth that favour the defect most.", "The remaining notes are on the crystal's structure and ground state.", "The crystal lies 37 meV per atom above another structure of this formula, one built by analogy with a form of NdO₂, in space group C2/m too but with its atoms arranged differently."]}, "run_times": {"this_property": ["Our DFT code, r²SCAN single point (6 atoms, 108 k-points): 6 s on 4 vCPUs (Intel Xeon).", "Our DFT code, HSE06 single point with band energies (6 atoms, 63 k-points, bands at 3 k-points): 24 s on 16 vCPUs (Intel Xeon).", "Our DFT code, r²SCAN single point with band energies (6 atoms, 243 k-points, bands at 4 k-points): 6 s on 4 vCPUs (Intel Xeon).", "Our DFT code, r²SCAN DFPT Γ-point phonons, permittivity and Born charges with their ground state (6 atoms, 108 k-points, further k-points of its own for the field's response): 11 s on 16 vCPUs (AMD EPYC).", "pydefect, finite-size charge corrections, 18 runs: 2 to 3 s each on 4 vCPUs (AMD EPYC), summing to 45 s.", "Its runs, timed or not, include those on the perfect crystal, and any on an element, but not those behind its hull of competing phases."]}}